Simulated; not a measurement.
{"material": "amorphous SiO₂/largely crystalline HfO₂ with an oxide layer of 75% Nb and 25% Li", "family": "dipole layers between amorphous silica and largely crystalline hafnia", "design": {"dopant": "Li", "codopant": "Nb", "share": 75}, "added_cations_1e14_per_cm2": {"Li": 1.81, "Nb": 5.44}, "method": "Learned potentials made this structure. NEP89 quenched the two films, and PET-MAD relaxed them, and then, with every mass set to 25 u, melted the middle of the stack at 5000 K, held it at 3200 K for 4.5 ps, cooled it to 1400 K in 9 ps and then to 100 K, and relaxed it. r²SCAN at 500 eV (PAW, Γ point, dipole correction) then relaxed it for up to 12 steps, towards 0.12 eV/Å. Atoms tagged 0 stayed where the potentials put them, and those tagged 2 moved as one body. The undoped stacks' and crystalline oxides' values were calculated beforehand in the DFT code, with the same PAW files. A threshold shift is the vacuum step of a blank, which is the same stack with a layer of HfO₂, less this stack's.", "check_against_measurements": "This method missed its check: for six elements, differences between mean shifts were 0.32 V off, where 0.25 was allowed and predicting no change gives 0.44. That supports a large change's direction, and not its size. The other quantities are unchecked. No measured shift was compared for Li. No measured shift was compared for Nb.", "limits": "There is no silicon channel, gate metal or fixed charge, and the layer was put at the interface by hand. The potentials have no explicit long-range electrostatics. PET-MAD's energies favour large dipoles more than r²SCAN's do, so it probably exaggerates differences between layers. The slab's free faces can set its gap. The melt's height is fixed by an assumed volume for each oxide, which the added thickness mostly repeats.", "note": "This is one small glass. Its step scatters from glass to glass by 0.6 to 1.2 V, depending on the layer, so only the mean of many is a prediction. A state's shares are as the DFT code divides it among the atoms, and another division would give other shares.", "zero_of_the_shifts": "The blank only adds HfO₂ to HfO₂, which should shift nothing, yet its vacuum step lies 0.26 ± 0.05 V from that of the stack with no layer, for an unknown cause. So the zero of these shifts is unsure by about that much, and those from the blank were mostly more negative than the measured ones.", "threshold_shift_of_all_cells_V": {"mean": -0.38, "standard_error": 0.066, "cells": 128, "mean_from_the_stack_with_no_layer": -0.116}, "r2SCAN": {"vacuum_step_hafnia_less_silica_eV": -1.703, "slab_gap_eV": 3.154, "highest_filled_state_shares": {"Si": 0.0, "O": 0.93, "Hf": 0.07, "Li": 0.0, "Nb": 0.0}, "lowest_empty_state_shares": {"Si": 0.01, "O": 0.36, "Hf": 0.03, "Li": 0.0, "Nb": 0.6}, "threshold_shift_V": -0.699, "largest_force_left_eV_per_angstrom": 0.119, "dopants": {"Li": {"effective_coordination_number": 2.8, "oxygen_bond_angstrom": 1.968, "share_of_its_oxygens_on_Si": 0.6, "share_of_its_oxygens_on_Hf": 0.0}, "Nb": {"effective_coordination_number": 4.69, "oxygen_bond_angstrom": 1.905, "share_of_its_oxygens_on_Si": 0.35, "share_of_its_oxygens_on_Hf": 0.35}}, "Si_O_Si_bridges": 42, "oxygens_on_one_Si": 12, "O_O_bonds": 0}, "structure_from_the_learned_potentials": {"cell_angstrom": [10.5, 10.5, 29.0], "elements": "Si O O O O O Si Si Si O O Si O O O O Si O Si O O Si Si O O O Si O O Si O O Si Si O Si O Si O O Si Si Si O O O O O Si O O O O O O O O O Si O O O Si O Si O Si O O O Si O Hf Hf Hf O O O O O O O O O O O O Hf Hf Hf O O Hf Hf Hf O Hf Hf O Hf Hf O O O O O Hf O O O Hf Hf O Hf O O O Hf O Hf O O O O O O O O Hf O O O O O O Hf Hf Hf O Hf O O O O O O O O O O O Li Li O Nb O O O O Nb O Nb O O O Nb Nb Nb", "tags": "111000101110100101011000000101000111100011001001010100101011011010010101222211222112211111121122212121211122111121112212211112222212212122211122111111111111111111111111", "positions_angstrom": [[8.563, 4.305, 10.815], [7.249, 3.714, 10.077], [3.779, 10.412, 12.318], [1.648, 9.165, 5.532], [3.771, 7.743, 5.154], [7.476, 1.032, 5.795], [3.698, 3.936, 11.96], [8.667, 5.42, 8.208], [9.098, 8.421, 12.428], [2.387, 7.716, 12.159], [8.016, 7.416, 13.062], [5.131, 8.196, 5.941], [8.68, 9.994, 12.083], [7.151, 5.95, 8.088], [3.136, 3.356, 7.097], [5.605, 9.615, 10.455], [9.757, 3.975, 6.186], [3.86, 5.516, 11.608], [4.71, 3.02, 7.069], [4.841, 3.144, 11.132], [1.58, 4.318, 9.292], [0.182, 9.459, 6.148], [2.316, 7.725, 5.85], [6.136, 0.165, 7.817], [9.752, 8.157, 5.811], [8.655, 4.036, 7.374], [6.038, 0.501, 6.258], [9.541, 8.194, 10.826], [9.465, 2.635, 5.38], [0.973, 4.208, 10.816], [4.958, 1.707, 6.131], [1.26, 6.576, 5.431], [10.224, 6.617, 5.996], [3.713, 7.11, 11.402], [7.607, 1.819, 18.166], [5.927, 2.789, 10.001], [10.486, 8.292, 13.261], [5.891, 5.716, 7.099], [1.317, 1.88, 8.399], [0.708, 3.971, 6.903], [6.511, 10.445, 9.395], [8.439, 8.804, 16.672], [0.189, 0.71, 8.558], [9.818, 6.382, 7.567], [7.512, 8.88, 15.376], [0.458, 9.828, 7.724], [9.933, 0.17, 5.432], [6.591, 1.351, 10.175], [9.016, 1.282, 6.148], [2.177, 3.438, 11.591], [6.062, 6.858, 5.925], [10.352, 0.272, 10.074], [9.345, 1.273, 7.769], [4.539, 5.926, 7.991], [3.562, 7.493, 9.838], [2.402, 7.455, 7.46], [9.028, 5.447, 9.774], [9.585, 5.311, 5.258], [9.145, 9.755, 10.506], [7.0, 6.269, 15.54], [4.741, 8.423, 7.512], [4.914, 7.892, 12.116], [6.101, 9.549, 14.886], [5.104, 2.772, 8.614], [5.071, 9.534, 12.028], [5.697, 9.625, 5.435], [1.774, 3.389, 7.968], [0.785, 5.667, 11.544], [5.662, 4.224, 6.5], [0.904, 3.407, 15.12], [3.788, 7.325, 8.267], [7.998, 9.804, 9.384], [4.436, 4.504, 23.406], [7.936, 9.757, 23.424], [6.186, 1.84, 22.309], [7.936, 0.725, 22.032], [2.846, 7.227, 20.144], [9.482, 9.989, 19.887], [6.188, 8.463, 23.794], [4.437, 3.252, 21.821], [7.94, 8.506, 21.839], [9.411, 3.506, 18.087], [2.64, 1.929, 20.161], [6.184, 5.652, 23.839], [6.183, 0.406, 23.845], [6.09, 9.866, 13.309], [6.176, 2.031, 20.286], [2.605, 5.968, 18.543], [4.492, 8.504, 19.643], [9.642, 3.732, 16.094], [6.196, 7.457, 20.196], [4.436, 0.724, 22.024], [9.501, 5.964, 18.486], [1.047, 3.287, 19.672], [4.436, 9.759, 23.421], [0.936, 0.726, 22.025], [0.936, 4.506, 23.412], [7.681, 3.351, 19.562], [4.439, 8.504, 21.838], [5.99, 0.585, 17.854], [7.935, 4.504, 23.41], [8.129, 3.947, 14.879], [2.686, 0.409, 23.842], [9.96, 1.492, 16.197], [1.269, 7.605, 18.009], [2.97, 4.387, 19.648], [2.688, 7.094, 22.318], [9.683, 3.212, 23.785], [9.769, 2.174, 20.129], [8.229, 7.647, 17.839], [4.558, 3.128, 19.688], [0.73, 8.873, 19.782], [9.689, 8.465, 23.795], [7.869, 8.69, 19.727], [0.749, 5.222, 19.136], [5.01, 8.329, 15.24], [7.937, 5.98, 22.026], [9.686, 1.843, 22.313], [2.11, 5.358, 13.919], [9.688, 7.096, 22.32], [2.688, 5.653, 23.839], [0.715, 10.126, 18.171], [1.19, 2.084, 18.071], [9.739, 7.415, 20.076], [2.183, 10.362, 16.251], [2.688, 3.213, 23.777], [0.932, 3.252, 21.828], [9.687, 0.408, 23.846], [2.686, 1.842, 22.308], [7.936, 3.253, 21.824], [4.435, 6.94, 17.885], [9.686, 5.653, 23.84], [0.938, 5.977, 22.025], [8.183, 10.077, 17.623], [0.937, 8.503, 21.838], [9.603, 1.111, 18.287], [0.936, 9.759, 23.42], [6.187, 7.095, 22.318], [6.185, 3.211, 23.778], [2.679, 0.588, 18.462], [8.2, 5.233, 19.632], [5.953, 4.169, 18.872], [4.438, 5.978, 22.021], [2.686, 8.465, 23.792], [4.382, 1.81, 18.142], [1.825, 7.689, 15.053], [9.96, 5.778, 13.968], [3.048, 2.232, 15.508], [5.846, 0.287, 15.88], [3.906, 3.474, 13.487], [9.755, 5.626, 16.558], [2.034, 9.828, 12.563], [3.857, 1.454, 13.447], [6.256, 9.852, 19.469], [1.248, 8.685, 16.408], [9.936, 8.77, 16.049], [1.203, 0.724, 13.774], [4.45, 5.397, 15.256], [9.994, 3.478, 10.96], [5.306, 6.702, 16.109], [4.24, 9.753, 18.032], [2.857, 4.11, 15.151], [2.607, 9.743, 19.942], [2.556, 4.852, 16.842], [7.989, 4.785, 12.253], [1.091, 6.689, 13.125], [8.174, 5.627, 13.939], [1.258, 1.429, 15.366]]}, "structure_after_r2SCAN": {"cell_angstrom": [10.5, 10.5, 29.0], "elements": "Si O O O O O Si Si Si O O Si O O O O Si O Si O O Si Si O O O Si O O Si O O Si Si O Si O Si O O Si Si Si O O O O O Si O O O O O O O O O Si O O O Si O Si O Si O O O Si O Hf Hf Hf O O O O O O O O O O O O Hf Hf Hf O O Hf Hf Hf O Hf Hf O Hf Hf O O O O O Hf O O O Hf Hf O Hf O O O Hf O Hf O O O O O O O O Hf O O O O O O Hf Hf Hf O Hf O O O O O O O O O O O Li Li O Nb O O O O Nb O Nb O O O Nb Nb Nb", "tags": "111000101110100101011000000101000111100011001001010100101011011010010101222211222112211111121122212121211122111121112212211112222212212122211122111111111111111111111111", "positions_angstrom": [[8.696, 4.093, 10.684], [7.468, 3.441, 9.857], [4.039, 10.375, 12.284], [1.648, 9.165, 5.532], [3.771, 7.743, 5.154], [7.476, 1.032, 5.795], [3.856, 3.898, 11.888], [8.667, 5.42, 8.208], [9.14, 8.166, 12.261], [2.449, 7.658, 12.152], [8.078, 7.095, 12.824], [5.131, 8.196, 5.941], [8.714, 9.757, 12.01], [7.151, 5.95, 8.088], [3.136, 3.356, 7.097], [5.776, 9.393, 10.423], [9.757, 3.975, 6.186], [3.903, 5.482, 11.575], [4.71, 3.02, 7.069], [5.08, 3.235, 11.091], [1.701, 4.332, 9.269], [0.182, 9.459, 6.148], [2.316, 7.725, 5.85], [6.136, 0.165, 7.817], [9.752, 8.157, 5.811], [8.655, 4.036, 7.374], [6.038, 0.501, 6.258], [9.637, 8.068, 10.66], [9.465, 2.635, 5.38], [1.127, 4.124, 10.781], [4.958, 1.707, 6.131], [1.26, 6.576, 5.431], [10.224, 6.617, 5.996], [3.769, 7.073, 11.388], [8.023, 1.473, 18.048], [6.032, 2.708, 9.925], [10.483, 8.036, 13.167], [5.891, 5.716, 7.099], [1.317, 1.88, 8.399], [0.708, 3.971, 6.903], [6.557, 10.345, 9.365], [8.709, 8.434, 16.563], [0.189, 0.71, 8.558], [9.818, 6.382, 7.567], [7.747, 8.549, 15.29], [0.458, 9.828, 7.724], [9.933, 0.17, 5.432], [6.483, 1.21, 10.21], [9.016, 1.282, 6.148], [2.354, 3.339, 11.518], [6.062, 6.858, 5.925], [10.381, 0.229, 10.071], [9.345, 1.273, 7.769], [4.539, 5.926, 7.991], [3.591, 7.505, 9.841], [2.402, 7.455, 7.46], [9.058, 5.368, 9.768], [9.585, 5.311, 5.258], [9.212, 9.639, 10.435], [7.117, 5.965, 15.332], [4.741, 8.423, 7.512], [4.991, 7.793, 12.13], [6.372, 9.335, 14.84], [5.104, 2.772, 8.614], [5.269, 9.409, 12.005], [5.697, 9.625, 5.435], [1.774, 3.389, 7.968], [0.918, 5.569, 11.492], [5.662, 4.224, 6.5], [1.103, 3.067, 15.004], [3.788, 7.325, 8.267], [8.074, 9.782, 9.306], [4.801, 4.11, 23.262], [8.301, 9.362, 23.28], [6.55, 1.445, 22.165], [8.301, 0.33, 21.888], [3.174, 6.855, 20.017], [9.847, 9.587, 19.778], [6.552, 8.068, 23.65], [4.802, 2.857, 21.677], [8.304, 8.112, 21.695], [9.694, 3.28, 17.98], [2.999, 1.547, 20.02], [6.548, 5.257, 23.695], [6.547, 0.011, 23.701], [6.317, 9.692, 13.273], [6.516, 1.624, 20.108], [2.925, 5.596, 18.428], [4.852, 8.129, 19.502], [9.838, 3.391, 15.962], [6.546, 7.065, 20.047], [4.801, 0.329, 21.88], [9.834, 5.541, 18.335], [1.42, 2.909, 19.547], [4.8, 9.364, 23.277], [1.3, 0.331, 21.881], [1.3, 4.111, 23.268], [8.04, 3.024, 19.442], [4.803, 8.109, 21.694], [6.369, 0.284, 17.853], [8.299, 4.11, 23.266], [8.312, 3.671, 14.778], [3.05, 0.014, 23.698], [10.238, 1.164, 16.136], [1.6, 7.233, 17.861], [3.318, 4.024, 19.534], [3.052, 6.7, 22.174], [10.047, 2.818, 23.641], [10.131, 1.805, 19.981], [8.553, 7.236, 17.681], [4.902, 2.768, 19.549], [1.092, 8.466, 19.654], [10.054, 8.07, 23.651], [8.219, 8.286, 19.584], [1.095, 4.84, 19.018], [5.209, 8.197, 15.178], [8.301, 5.585, 21.882], [10.05, 1.448, 22.169], [2.133, 5.094, 13.867], [10.052, 6.701, 22.176], [3.052, 5.258, 23.695], [1.053, 9.727, 18.04], [1.507, 1.706, 17.951], [10.099, 7.012, 19.928], [2.484, 10.057, 16.139], [3.052, 2.818, 23.633], [1.296, 2.858, 21.684], [10.052, 0.013, 23.702], [3.051, 1.447, 22.164], [8.3, 2.858, 21.68], [4.704, 6.634, 17.759], [10.05, 5.258, 23.696], [1.302, 5.583, 21.881], [8.468, 9.665, 17.579], [1.301, 8.108, 21.694], [9.955, 0.705, 18.194], [1.3, 9.365, 23.276], [6.551, 6.7, 22.174], [6.549, 2.816, 23.634], [3.043, 0.221, 18.314], [8.486, 4.916, 19.507], [6.299, 3.789, 18.734], [4.802, 5.583, 21.877], [3.051, 8.07, 23.648], [4.704, 1.474, 17.998], [2.02, 7.451, 14.89], [10.043, 5.559, 13.822], [3.275, 1.928, 15.213], [6.244, 0.064, 15.86], [4.15, 3.409, 13.398], [10.132, 5.264, 16.393], [2.307, 9.733, 12.443], [4.28, 1.373, 13.464], [6.601, 9.468, 19.412], [1.511, 8.392, 16.32], [10.205, 8.477, 15.951], [1.3, 0.342, 13.685], [4.453, 5.373, 15.048], [10.169, 3.352, 10.833], [5.464, 6.506, 15.934], [4.63, 9.418, 17.92], [2.996, 3.857, 14.994], [2.959, 9.364, 19.784], [2.926, 4.415, 16.768], [8.059, 4.412, 12.132], [1.19, 6.545, 13.106], [8.273, 5.321, 13.774], [1.506, 1.092, 15.238]]}, "run_times": ["melt and quench of 2 cells with the learned potential PET-MAD, 64 runs (168 atoms): 2,368 to 6,025 s each on 4 vCPUs (AMD EPYC, Intel Xeon).", "r²SCAN relaxation, 128 runs (168 atoms): 86 to 1,017 s each on 16 vCPUs (AMD EPYC, Intel Xeon).", "HSE06 single point, 4 runs (168 atoms): 381 to 480 s each on 16 vCPUs (AMD EPYC)."]}